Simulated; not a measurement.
{"formula": "NH4VO3", "space_group": "Pbcm", "property": "lattice thermal conductivity", "of": {"temperature_K": 300}, "method": {"name": "harmonic phonons by finite displacements in r²SCAN+rVV10", "program": "Our DFT code for the forces and phonopy 4.13 for the interpolation, with our own scripts for the force constants and sums", "known_error": "In our tests of r²SCAN, 11 of 136 crystals with a measured structure had an imaginary mode, and in 7 crystals whose lowest mode was at 20i to 73i cm⁻¹, VASP's lay within 9 cm⁻¹ of it."}, "notes": ["Wavevectors q are in the reciprocal axes of the conventional cell.", "The remaining notes are on the crystal's structure and ground state.", "In our tests on thirteen oxides of pentavalent V, the gap in r²SCAN was from 13% narrower than the measured one to 30% wider, and more often wider."], "structure": {"cell": {"a": 4.764, "b": 11.743, "c": 5.77}, "sites": [["N", "4d", 0.0616, 0.0853, 0.25], ["H", "4d", 0.1108, 0.5309, 0.25], ["H", "4d", 0.2495, 0.0399, 0.25], ["H", "8e", 0.0558, 0.1367, 0.1067], ["V", "4d", 0.4572, 0.8263, 0.25], ["O", "4c", 0.423, 0.25, 0], ["O", "4d", 0.1147, 0.8291, 0.25], ["O", "4d", 0.4319, 0.4599, 0.25]], "relaxed_in": "r²SCAN+rVV10", "starting_structure": "a calculated one from the Materials Project"}, "values": {"conductivity_W_per_m_K": null}, "ground_state": {"method": "r²SCAN+rVV10", "program": "our DFT code", "energy_above_hull_meV_per_atom": 0, "magnetic_order": "none"}, "notes_on_the_results": {"notes": ["No conductivity was calculated, since the Boltzmann equation needs every phonon to be real.", "There are imaginary modes at 4 of the 8 wavevectors that were calculated. The lowest calculated mode is 56i cm⁻¹ at q = (1/2, 0, 0). It has 38% of its kinetic energy on N, 28% on O, 23% on H and 11% on V, and moves the atoms mostly along c. H moves furthest. So the crystal would distort at 0 K, unless zero-point motion prevents it. Heat can make such a structure stable, which harmonic phonons can't show."]}, "run_times": {"this_property": ["Our DFT code, r²SCAN+rVV10 single point (36 atoms, 32 k-points): 20 s on 4 vCPUs (AMD EPYC).", "Our DFT code, r²SCAN+rVV10 single point, 141 runs: from 8 s (36 atoms, 32 k-points) to 21 s (72 atoms, 16 k-points) on 16 vCPUs (AMD EPYC), summing to 34 min.", "Our DFT code, r²SCAN DFPT permittivity and Born charges with their ground state (36 atoms, 36 k-points, further k-points of its own for the field's response): 17 s on 16 vCPUs (AMD EPYC).", "phonopy, phonon spectrum and thermal properties from given force constants (36 atoms): 10 s on 4 vCPUs (AMD EPYC).", "phonopy, phonon density of states from given force constants (36 atoms): 4 s on 4 vCPUs (AMD EPYC).", "Together these used 9.2 vCPU-hours."]}}